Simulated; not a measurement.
{"material": "amorphous SiO₂/largely crystalline HfO₂ with an oxide layer of 75% Ti and 25% Sr", "family": "dipole layers between amorphous silica and largely crystalline hafnia", "design": {"dopant": "Ti", "codopant": "Sr", "share": 25}, "added_cations_1e14_per_cm2": {"Sr": 1.81, "Ti": 5.44}, "method": "Learned potentials made this structure. NEP89 quenched the two films, and PET-MAD relaxed them, and then, with every mass set to 25 u, melted the middle of the stack at 5000 K, held it at 3200 K for 4.5 ps, cooled it to 1400 K in 9 ps and then to 100 K, and relaxed it. r²SCAN at 500 eV (PAW, Γ point, dipole correction) then relaxed it for up to 12 steps, towards 0.12 eV/Å. Atoms tagged 0 stayed where the potentials put them, and those tagged 2 moved as one body. The undoped stacks' and crystalline oxides' values were calculated beforehand in the DFT code, with the same PAW files. A threshold shift is the vacuum step of a blank, which is the same stack with a layer of HfO₂, less this stack's.", "check_against_measurements": "This method missed its check: for six elements, differences between mean shifts were 0.32 V off, where 0.25 was allowed and predicting no change gives 0.44. That supports a large change's direction, and not its size. The other quantities are unchecked. Measured with Sr alone, in other stacks: the most negative of five caps of unknown dose (Kirsch et al., Applied Physics Letters, 2008), whose shifts were 0.25 to 0.6 V in size (Sivasubramani et al., VLSI Symposium 2007). Measured with Ti alone, in other stacks: about +0.25 V for 1 nm of its oxide (Maeng et al., Applied Physics Letters 96, 082905, 2010).", "limits": "There is no silicon channel, gate metal or fixed charge, and the layer was put at the interface by hand. The potentials have no explicit long-range electrostatics. PET-MAD's energies favour large dipoles more than r²SCAN's do, so it probably exaggerates differences between layers. The slab's free faces can set its gap. The melt's height is fixed by an assumed volume for each oxide, which the added thickness mostly repeats.", "note": "This is one small glass. Its step scatters from glass to glass by 0.6 to 1.2 V, depending on the layer, so only the mean of many is a prediction. A state's shares are as the DFT code divides it among the atoms, and another division would give other shares.", "zero_of_the_shifts": "The blank only adds HfO₂ to HfO₂, which should shift nothing, yet its vacuum step lies 0.26 ± 0.05 V from that of the stack with no layer, for an unknown cause. So the zero of these shifts is unsure by about that much, and those from the blank were mostly more negative than the measured ones.", "threshold_shift_of_all_cells_V": {"mean": -0.443, "standard_error": 0.079, "cells": 128, "mean_from_the_stack_with_no_layer": -0.178}, "r2SCAN": {"vacuum_step_hafnia_less_silica_eV": 0.853, "slab_gap_eV": 2.743, "highest_filled_state_shares": {"Si": 0.0, "O": 0.95, "Hf": 0.05, "Ti": 0.0, "Sr": 0.0}, "lowest_empty_state_shares": {"Si": 0.01, "O": 0.19, "Hf": 0.01, "Ti": 0.78, "Sr": 0.0}, "threshold_shift_V": -1.25, "largest_force_left_eV_per_angstrom": 0.118, "dopants": {"Sr": {"effective_coordination_number": 5.69, "oxygen_bond_angstrom": 2.594, "share_of_its_oxygens_on_Si": 0.46, "share_of_its_oxygens_on_Hf": 0.54}, "Ti": {"effective_coordination_number": 4.45, "oxygen_bond_angstrom": 1.886, "share_of_its_oxygens_on_Si": 0.35, "share_of_its_oxygens_on_Hf": 0.57}}, "Si_O_Si_bridges": 41, "oxygens_on_one_Si": 14, "O_O_bonds": 0}, "structure_from_the_learned_potentials": {"cell_angstrom": [10.5, 10.5, 30.0], "elements": "Si O O Si Si Si Si O O Si Si O Si O O O O O O Si O O Si O O O O Si O Si O Si O O O O O O Si O O O Si O Si O Si Si O Si O Si Si O O Si O O O O O O O Si O Si O O O O O O O O O O Hf O O O O O O Hf Hf O Hf Hf Hf Hf O Hf O O Hf Hf Hf O O O O O O Hf Hf O O O O O O O Hf O O Hf O O O O O Hf O Hf O O O O O O O Hf O Hf O Hf Hf O O O Hf O Hf Hf O Ti O O O Ti Sr O O Ti O Ti O Ti O Ti O O O Sr O O", "tags": "1110011111001010100011011001101010001010101110000111001010011011011101011112112112111111121112112111212211211121221112212111221212211211211122111111111111111111111111", "positions_angstrom": [[1.077, 0.59, 12.793], [4.266, 4.449, 10.752], [3.421, 7.815, 12.076], [3.596, 3.694, 6.726], [5.059, 10.08, 8.546], [8.877, 4.547, 11.8], [4.2, 4.349, 12.383], [0.809, 6.656, 17.118], [6.612, 2.302, 14.734], [1.878, 7.287, 11.811], [6.963, 6.134, 8.314], [6.933, 4.547, 8.604], [10.052, 9.333, 11.052], [4.485, 0.013, 5.336], [4.799, 5.751, 12.966], [4.47, 0.942, 7.85], [2.305, 0.181, 11.8], [0.477, 1.61, 7.993], [4.698, 9.013, 7.398], [1.615, 8.083, 7.185], [5.042, 3.086, 12.875], [10.251, 5.875, 9.427], [4.222, 6.594, 6.679], [10.448, 4.435, 11.466], [8.06, 3.52, 10.828], [10.227, 4.294, 7.336], [6.672, 10.283, 8.713], [4.823, 7.365, 12.821], [4.813, 0.535, 12.464], [5.058, 1.201, 6.333], [8.651, 3.8, 13.222], [3.952, 9.093, 5.935], [9.936, 10.305, 9.762], [4.401, 7.62, 5.398], [2.312, 8.982, 5.976], [0.42, 6.954, 7.113], [1.188, 6.83, 13.171], [8.428, 6.353, 7.611], [4.32, 3.173, 9.762], [5.656, 6.439, 7.422], [0.859, 8.381, 11.102], [4.059, 3.789, 8.274], [3.782, 0.528, 11.185], [3.48, 1.938, 10.394], [7.214, 3.249, 9.472], [4.502, 2.638, 5.882], [7.608, 0.792, 7.814], [0.862, 3.185, 7.81], [8.03, 2.126, 8.685], [7.509, 7.355, 11.161], [2.488, 5.141, 15.267], [0.856, 4.986, 10.237], [9.959, 5.845, 7.852], [2.048, 3.235, 6.71], [8.316, 10.399, 14.305], [10.395, 0.1, 8.247], [6.98, 7.034, 9.66], [1.39, 3.783, 9.237], [3.802, 5.15, 6.078], [4.344, 9.984, 10.014], [5.232, 4.723, 16.054], [8.996, 0.065, 7.385], [1.111, 2.286, 15.695], [3.681, 4.297, 15.957], [0.916, 9.347, 7.986], [9.084, 4.212, 14.768], [5.833, 2.553, 9.867], [6.193, 7.772, 12.006], [6.688, 1.162, 6.498], [1.963, 6.028, 10.759], [2.917, 7.122, 7.594], [8.225, 6.015, 11.769], [6.074, 6.814, 18.914], [1.783, 3.556, 19.817], [6.374, 8.392, 20.794], [6.659, 0.2, 24.664], [7.693, 8.546, 19.282], [10.1, 0.235, 16.555], [8.589, 5.976, 23.024], [9.558, 2.248, 19.493], [5.251, 2.241, 17.427], [9.853, 3.936, 22.283], [0.11, 4.767, 14.607], [6.301, 4.979, 19.891], [10.244, 8.524, 17.167], [8.647, 10.157, 20.109], [4.841, 1.566, 14.26], [4.434, 7.891, 19.922], [0.146, 2.307, 21.266], [5.187, 5.776, 23.534], [10.212, 7.857, 15.252], [5.489, 2.191, 21.794], [3.067, 6.91, 18.872], [3.499, 9.368, 23.492], [7.712, 1.306, 19.419], [10.17, 5.887, 21.676], [7.526, 7.554, 22.318], [3.268, 9.505, 20.458], [0.312, 5.873, 19.728], [3.712, 0.492, 18.333], [6.571, 4.778, 24.508], [2.554, 7.756, 15.261], [0.291, 7.477, 22.788], [5.419, 9.819, 23.474], [1.915, 10.126, 19.029], [3.5, 0.251, 15.392], [7.333, 2.643, 22.574], [6.263, 5.849, 21.739], [8.76, 7.178, 18.066], [3.875, 7.082, 21.553], [1.911, 2.44, 22.409], [8.971, 7.683, 20.82], [2.663, 0.511, 22.236], [5.985, 7.847, 23.644], [6.42, 10.271, 18.772], [6.828, 3.362, 16.434], [4.326, 4.313, 19.84], [6.304, 0.232, 21.856], [4.545, 4.063, 22.51], [6.53, 2.755, 20.067], [3.432, 6.508, 24.036], [2.868, 4.073, 21.464], [1.542, 1.509, 18.063], [9.184, 5.33, 18.569], [8.468, 9.234, 22.935], [9.812, 0.768, 22.379], [7.965, 1.686, 17.46], [8.824, 2.364, 24.613], [1.728, 9.473, 17.022], [1.76, 5.602, 22.001], [4.379, 1.254, 23.06], [10.203, 2.244, 17.37], [8.37, 5.123, 20.336], [8.101, 0.892, 23.494], [10.159, 0.023, 12.178], [10.084, 9.34, 21.606], [8.225, 4.019, 23.709], [0.051, 4.17, 17.661], [1.158, 0.643, 20.615], [3.78, 1.871, 20.659], [2.382, 7.635, 22.792], [1.378, 9.566, 22.54], [3.433, 2.507, 18.748], [1.8, 5.513, 18.414], [3.059, 4.093, 17.46], [1.059, 6.706, 15.018], [8.633, 8.542, 11.206], [1.215, 10.326, 14.212], [7.34, 4.512, 18.051], [1.522, 0.458, 15.863], [6.59, 6.946, 16.351], [6.048, 0.128, 15.742], [2.643, 4.158, 12.821], [5.262, 0.23, 17.419], [9.0, 2.874, 15.686], [8.056, 0.177, 15.935], [8.136, 9.17, 17.055], [1.626, 3.539, 14.204], [0.986, 2.174, 13.07], [3.855, 8.876, 15.547], [5.024, 8.058, 14.297], [0.309, 8.936, 19.18], [3.512, 2.923, 15.051], [7.792, 1.421, 12.594], [4.719, 8.773, 17.134], [7.926, 5.089, 15.453]]}, "structure_after_r2SCAN": {"cell_angstrom": [10.5, 10.5, 30.0], "elements": "Si O O Si Si Si Si O O Si Si O Si O O O O O O Si O O Si O O O O Si O Si O Si O O O O O O Si O O O Si O Si O Si Si O Si O Si Si O O Si O O O O O O O Si O Si O O O O O O O O O O Hf O O O O O O Hf Hf O Hf Hf Hf Hf O Hf O O Hf Hf Hf O O O O O O Hf Hf O O O O O O O Hf O O Hf O O O O O Hf O Hf O O O O O O O Hf O Hf O Hf Hf O O O Hf O Hf Hf O Ti O O O Ti Sr O O Ti O Ti O Ti O Ti O O O Sr O O", "tags": "1110011111001010100011011001101010001010101110000111001010011011011101011112112112111111121112112111212211211121221112212111221212211211211122111111111111111111111111", "positions_angstrom": [[1.046, 0.543, 12.779], [4.236, 4.414, 10.762], [3.386, 7.793, 12.07], [3.596, 3.694, 6.726], [5.059, 10.08, 8.546], [8.86, 4.544, 11.801], [4.148, 4.292, 12.394], [0.794, 6.559, 17.086], [6.587, 2.221, 14.7], [1.848, 7.253, 11.805], [6.963, 6.134, 8.314], [6.933, 4.547, 8.604], [10.021, 9.301, 11.044], [4.485, 0.013, 5.336], [4.738, 5.703, 12.97], [4.47, 0.942, 7.85], [2.254, 0.16, 11.75], [0.477, 1.61, 7.993], [4.698, 9.013, 7.398], [1.615, 8.083, 7.185], [4.991, 3.029, 12.88], [10.24, 5.863, 9.426], [4.222, 6.594, 6.679], [10.43, 4.421, 11.461], [8.053, 3.519, 10.823], [10.227, 4.294, 7.336], [6.672, 10.283, 8.713], [4.781, 7.313, 12.807], [4.748, 0.483, 12.453], [5.058, 1.201, 6.333], [8.622, 3.808, 13.223], [3.952, 9.093, 5.935], [9.929, 10.28, 9.752], [4.401, 7.62, 5.398], [2.312, 8.982, 5.976], [0.42, 6.954, 7.113], [1.155, 6.746, 13.14], [8.428, 6.353, 7.611], [4.307, 3.154, 9.762], [5.656, 6.439, 7.422], [0.823, 8.343, 11.092], [4.059, 3.789, 8.274], [3.743, 0.498, 11.163], [3.462, 1.907, 10.358], [7.206, 3.247, 9.474], [4.502, 2.638, 5.882], [7.608, 0.792, 7.814], [0.862, 3.185, 7.81], [8.03, 2.126, 8.685], [7.48, 7.338, 11.158], [2.464, 5.045, 15.269], [0.845, 4.974, 10.241], [9.959, 5.845, 7.852], [2.048, 3.235, 6.71], [8.308, 10.32, 14.29], [10.395, 0.1, 8.247], [6.968, 7.032, 9.649], [1.39, 3.783, 9.237], [3.802, 5.15, 6.078], [4.327, 9.963, 9.997], [5.198, 4.612, 16.039], [8.996, 0.065, 7.385], [1.071, 2.197, 15.672], [3.649, 4.186, 15.953], [0.916, 9.347, 7.986], [9.056, 4.165, 14.784], [5.824, 2.548, 9.856], [6.145, 7.712, 11.982], [6.688, 1.162, 6.498], [1.961, 6.014, 10.733], [2.917, 7.122, 7.594], [8.212, 6.009, 11.759], [6.034, 6.685, 18.899], [1.758, 3.452, 19.784], [6.32, 8.267, 20.779], [6.606, 0.066, 24.648], [7.646, 8.414, 19.279], [10.05, 0.144, 16.533], [8.536, 5.843, 23.008], [9.518, 2.121, 19.475], [5.223, 2.13, 17.396], [9.8, 3.802, 22.267], [0.086, 4.7, 14.62], [6.258, 4.839, 19.883], [10.207, 8.396, 17.164], [8.607, 10.024, 20.09], [4.812, 1.484, 14.246], [4.393, 7.761, 19.922], [0.087, 2.168, 21.277], [5.133, 5.643, 23.518], [10.188, 7.77, 15.237], [5.43, 2.068, 21.788], [3.032, 6.783, 18.848], [3.446, 9.234, 23.476], [7.679, 1.18, 19.401], [10.12, 5.75, 21.665], [7.472, 7.421, 22.302], [3.223, 9.372, 20.44], [0.262, 5.75, 19.706], [3.678, 0.385, 18.336], [6.518, 4.644, 24.492], [2.52, 7.674, 15.226], [0.238, 7.344, 22.772], [5.366, 9.685, 23.458], [1.87, 10.01, 19.02], [3.466, 0.172, 15.38], [7.28, 2.509, 22.559], [6.213, 5.717, 21.712], [8.739, 7.063, 18.075], [3.828, 6.938, 21.533], [1.858, 2.306, 22.393], [8.912, 7.547, 20.805], [2.61, 0.378, 22.221], [5.931, 7.713, 23.628], [6.403, 10.15, 18.727], [6.796, 3.248, 16.428], [4.298, 4.16, 19.834], [6.251, 0.098, 21.841], [4.492, 3.93, 22.495], [6.494, 2.613, 20.055], [3.379, 6.374, 24.02], [2.813, 3.934, 21.459], [1.488, 1.384, 18.027], [9.128, 5.208, 18.567], [8.414, 9.1, 22.92], [9.758, 0.634, 22.363], [7.939, 1.571, 17.437], [8.77, 2.23, 24.598], [1.675, 9.374, 17.001], [1.706, 5.469, 21.986], [4.326, 1.12, 23.045], [10.159, 2.146, 17.366], [8.324, 4.981, 20.326], [8.048, 0.758, 23.479], [10.128, -0.021, 12.173], [10.026, 9.196, 21.602], [8.172, 3.885, 23.693], [-0.004, 4.068, 17.636], [1.132, 0.541, 20.591], [3.722, 1.756, 20.656], [2.329, 7.502, 22.776], [1.324, 9.433, 22.524], [3.39, 2.397, 18.748], [1.748, 5.397, 18.398], [3.026, 3.978, 17.451], [1.034, 6.621, 15.002], [8.588, 8.535, 11.186], [1.209, 10.259, 14.181], [7.295, 4.389, 18.036], [1.47, 0.36, 15.859], [6.508, 6.834, 16.348], [6.016, 0.055, 15.726], [2.59, 4.088, 12.812], [5.216, 0.119, 17.401], [8.964, 2.802, 15.659], [8.028, 0.049, 15.932], [8.104, 9.021, 16.998], [1.586, 3.46, 14.218], [0.912, 2.121, 13.054], [3.816, 8.803, 15.511], [5.003, 8.005, 14.272], [0.279, 8.811, 19.171], [3.468, 2.823, 15.039], [7.874, 1.431, 12.663], [4.672, 8.68, 17.098], [7.907, 5.037, 15.47]]}, "run_times": ["melt and quench of 2 cells with the learned potential PET-MAD, 64 runs (166 atoms): 2,059 to 6,243 s each on 4 vCPUs (AMD EPYC, Intel Xeon).", "r²SCAN relaxation, 128 runs (166 atoms): 95 to 902 s each on 16 vCPUs (AMD EPYC, Intel Xeon).", "HSE06 single point, 4 runs (166 atoms): 474 to 616 s each on 16 vCPUs (AMD EPYC)."]}